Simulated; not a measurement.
{"formula": "Si2ON2", "space_group": "Cmc2_1", "property": "point defect", "of": {"defect": "Al on Si's site"}, "method": {"name": "r²SCAN supercell at one k-point, searched from several starting structures in PBEsol, corrected for its size, and set against HSE06's band edges, with the energies of the states that are stable or nearly so from a larger supercell of 160 atoms", "program": "VASP 6.6.1, with our DFT code for the band edges and the permittivity, and pydefect 0.10.1 for the correction", "known_error": "Twenty-four acceptors' levels were 0.26 eV from measured ones on average, and mostly too deep, and localised holes were up to 0.8 eV too deep; formation energies were 0.5 eV off for Schottky and Frenkel pairs, nearly all in halides, and a like calculation of neutral oxygen vacancies was 0.8 eV off; those tests had no larger supercell, with which 21 acceptors' error fell from 0.22 to 0.16 eV."}, "notes": ["Charges from +1 to −1 were calculated, in a supercell of 80 atoms whose images lie 10.5 Å apart. There, at one mean-value k-point, away from Γ, VASP relaxed 16 defect structures with PBEsol, and then, with r²SCAN, the best at each charge that the defect held. A relaxation stops, often at its first step in the second functional, once it is predicted to gain under 4 meV more in the first or 8 meV in the second, and that gain is counted. One that runs out of steps may have up to 50 meV left. The size correction (after Kumagai and Oba) uses a static permittivity of 5.3 to 6.4 by axis.", "The remaining notes are on the crystal's structure and ground state.", "The gap in r²SCAN is typically 20 to 30% too narrow, by our tests."], "caution": "Some of these results are doubtful; see the notes after them.", "values": {"host_band_gap_eV": 6.61, "stable_charges": [0, -1], "further_charges_may_be_stable": true, "transition_levels": [{"charges": "0/-1", "above_valence_band_eV": 1.43, "below_conduction_band_eV": 5.18, "kind": "hole localised at the defect"}], "formation_energy_with_fermi_level_at_valence_band_top_eV": {"0": 2.43, "-1": 3.85}, "formation_energy_with_fermi_level_in_mid_gap_eV": 0.55, "growth_for_these_energies": {"favours_the_defect": "most", "chemical_potentials_from_elements_at_0_K_eV": {"Al": -2.49, "Si": -1.62}, "in_equilibrium_with": ["N₂ gas at 1000 K and 1 bar", "solid Si₃N₄ from the Materials Project", "solid Al₂O₃ from the Materials Project"]}, "unpaired_electrons": {"0": 1, "-1": 0}, "capture_of_a_carrier": {"charge_before": 0, "captures": "electron", "zero_phonon_line_eV": 5.18, "relaxation_energy_eV": 0.99, "mean_phonon_energy_meV": 95, "huang_rhys_factor": 10.4, "classical_barrier_to_nonradiative_capture_eV": 4.41, "emission_peak_if_radiative_eV": 4.19, "emission_width_at_300_K_eV": 0.74}}, "structure": {"cell": {"a": 8.885, "b": 5.501, "c": 4.856}, "sites": [["Si", "8b", 0.1768, 0.1506, 0], ["O", "4a", 0, 0.2108, 0.0513], ["N", "8b", 0.2183, 0.1241, 0.6552]], "relaxed_in": "r²SCAN", "starting_structure": "a measured one from the Crystallography Open Database"}, "ground_state": {"method": "r²SCAN", "program": "our DFT code", "energy_above_hull_meV_per_atom": 0, "magnetic_order": "none"}, "notes_on_the_results": {"notes": ["Aligned by the mean electrostatic potential, HSE06's valence-band top lies 0.71 eV below r²SCAN's, and its conduction-band bottom 0.27 eV above r²SCAN's, whose gap is 5.63 eV with the supercell's settings. Unless it is said below, a deep level stays put while those edges move, so its depth changes by that edge's shift.", "With r²SCAN, VASP also relaxed the states that are stable or nearly so in a larger supercell, of 160 atoms whose images lie 13.2 Å apart, and corrected them likewise. That changed their energies by −0.01 eV at 0 with the hole trapped and −0.05 eV at −1. The results include those changes, while the structures, the relaxation that follows a capture and any other state's energy are the first cell's. Counting from the valence-band top, the first cell alone gave (0/−1) at 1.46 eV.", "At the level (0/−1) the hole is localised on a single N (one with 1 Al and 2 Si neighbours). Its energy is taken from the orbital that it empties, in the distorted cell with that orbital filled, since r²SCAN would spread it out, and moves with the valence-band top from r²SCAN to HSE06. It isn't known whether the defect can turn positive, since no starting structure put a second hole into the first one's distortion.", "At a charge of −1, it has 1 O at 1.71 Å and 3 N at 1.83 Å, where Si had 1 O at 1.62 Å and 3 N at 1.72 Å. At a charge of 0 the defect has the localised hole. 73% of its orbital is on one N. The N's 2 bonds to Si, of 1.68 Å, lengthen by 0.08 Å, and its bond to Al, of 1.83 Å, lengthens by 0.08 Å.", "At a charge of 0 the defect can capture an electron from the conduction-band bottom, which frees 5.18 eV. The atoms then move, by 1.3 amu^½ Å in mass-weighted distance, and give 0.99 eV to phonons, so the emission peaks at 4.19 eV. Of that relaxation, 0.29 eV is the correction for the cell's size, mostly for the ions' polarisation beyond it. The motion and its forces are only those within the cell. By the forces that set off that motion, the phonons' mean energy is 95 meV, and so the Huang–Rhys factor is 10. That makes the band 0.72 eV wide at half its height in the cold, and 0.74 eV at 300 K. The two states' parabolas cross 4.4 eV up, which is the classical barrier to capture without light. Any error in HSE06's gap passes into these energies. Stiff modes rule the phonons' mean energy, so the Huang–Rhys factor is a lower bound. The electron is taken from its band's edge, though by this method it first traps itself in this crystal, by perhaps 0.17 eV, which would lower the zero-phonon line by as much. In our tests in GaN, this method's emission peaks were 0.15 to 0.9 eV too low.", "By this method a hole also traps itself in the perfect crystal, by 0.26 eV, so no more than the rest of its depth binds it to the defect.", "N₂ and O₂ are taken as no richer than at 1000 K and 1 bar, and all else is at 0 K. With the Fermi level less than 2.75 eV below the conduction-band bottom its energy is below zero, so it would form until it had pushed the Fermi level back.", "Only the nearest neighbours are listed, so longer bonds may be left out. HSE06 often makes so wide a gap too narrow, by a few tenths of an eV or, in the widest, by over 2 eV, so levels may lie further from one edge or both than is given, and one just inside the true gap may be missed. The edges' error also passes into the formation energies of charged states, and of those with a shallow or localised carrier."]}, "run_times": {"this_property": ["Our DFT code, r²SCAN single point (10 atoms, 72 k-points): 4 s on 4 vCPUs (AMD EPYC).", "Our DFT code, HSE06 single point with band energies (10 atoms, 60 k-points, bands at 2 k-points): 28 s on 16 vCPUs (AMD EPYC).", "Our DFT code, r²SCAN single point with band energies (10 atoms, 180 k-points, bands at 4 k-points): 5 s on 4 vCPUs (AMD EPYC).", "Our DFT code, r²SCAN DFPT Γ-point phonons, permittivity and Born charges with their ground state (10 atoms, 72 k-points, further k-points of its own for the field's response): 14 s on 16 vCPUs (AMD EPYC).", "pydefect, finite-size charge corrections, 24 runs: 2 to 3 s each on 4 vCPUs, summing to 49 s.", "Its runs, timed or not, include those on the perfect crystal, and any on an element, but not those behind its hull of competing phases."]}}